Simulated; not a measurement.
{"material": "amorphous Si₈₈P₇Al₅ oxide", "family": "silicate glasses and oxynitrides", "design": {"base": "Si", "second": "Al", "second_percent": 5, "third": "P", "third_percent": 7, "fourth": null, "fourth_percent": 0, "nitrogen": 0}, "nominal_atomic_percent": {"Al": 1.66, "O": 66.78, "P": 2.33, "Si": 29.24}, "method": "One cell of this glass, which learned potentials quenched from the melt and DFT then relaxed. One cell's values scatter about the glass's. Springs kept the hot anions from pairing. So fast a quench leaves more disorder than a real glass has, and the composition may really crystallise or unmix. VASP then calculated the cells in r²SCAN+rVV10 at one k-point, without spin. A cell counts as relaxed if no force is over 0.15 eV/Å. A learned potential proposes how the ions follow a strain or a field, and directions in which it slides are pinned. That can leave one cell's modulus a fifth too high. The moduli are Voigt's averages, an upper bound. Neighbours are counted within 1.32 times the cation's usual distance to its three nearest anions, and their means are over the cations. The mean bond length averages each kind of bond's median. The formation energy is from the elements' crystals and molecules, whose runs had their own cutoff and k-meshes, with no correction. The electrons' responses are plain r²SCAN's. The spectrum is of independent electrons on a finer mesh, with the empty bands raised by HSE06's shift. Tauc's line is fitted where α is 30,000 to 200,000 per cm, and no gap is given where it ends well below the cells' lowest transitions. The index is at 633 nm, from ε∞ in a finite field, with that spectrum's dispersion.", "check_against_measurements": {"summary": "Against measurements on dense films and bulk glasses of oxides and oxynitrides, this method's mean error, and its root-mean-square error in a change, were: density 1% low and 5% (45 cases); Young's modulus 18% low and 21% (29 cases); index 1% high and 3% (34 cases); dielectric constant κ 3% low and 37% (76 cases); Tauc gap 13% low and 23% (31 cases, and 1 with no value). Over amorphous materials of all sorts, they were 1% high and 2% for 50 bond lengths, and 1% high and 13% for 53 coordination numbers. No formation energy or thermal conductivity was compared.", "properties": {"density": {"bar": "met", "least_change_taken_as_resolved": "12%"}, "Young's modulus": {"bar": "missed, with an error in a change of 21% (23% among films), against a bar of 11% and 64% for predicting no change", "least_change_taken_as_resolved": "26%"}, "refractive index": {"bar": "missed, with an error in a change of 4.1% among films, against a bar of 3.5% and 19% for predicting no change", "least_change_taken_as_resolved": "7%"}, "dielectric constant κ": {"bar": "missed, with an error in a change of 37% (45% among films), against a bar of 15% and 90% for predicting no change", "least_change_taken_as_resolved": "57%"}, "Tauc gap": {"bar": "missed, with an error in a change of 23%, against a bar of 9% and 39% for predicting no change", "least_change_taken_as_resolved": "26%"}, "mean bond length": {"bar": "missed, with an error in a change of 2.7% among films, against a bar of 2% and 22% for predicting no change", "least_change_taken_as_resolved": "4%"}, "mean coordination number": {"bar": "missed, with an error in a change of 13% (15% among films), against a bar of 10% and 69% for predicting no change", "least_change_taken_as_resolved": "17%"}}}, "atoms_in_the_cell": {"Al": 2, "O": 66, "P": 2, "Si": 29}, "density_g_per_cm3": 2.401, "youngs_modulus_gpa": 92.619, "mean_coordination": 4.091, "mean_bond_length_angstrom": 1.624, "formation_energy_ev_per_atom": -2.92, "static_dielectric_constant": 4.357, "refractive_index": 1.5, "tauc_gap_ev": 7.608, "bulk_modulus_gpa": 53.784, "shear_modulus_gpa": 38.178, "electronic_dielectric_constant": 2.227, "hse06_gap_between_levels_at_gamma_ev": 6.641, "failures": [], "structure_from_the_learned_potential": {"cubic_cell_side_angstrom": 11.125, "positions_angstrom": {"Al": [[3.474, 8.013, 3.582], [9.191, 11.087, 2.893]], "O": [[6.702, 5.404, 5.393], [3.629, 2.565, 0.375], [5.84, 3.309, 4.138], [4.308, 4.429, 5.993], [1.085, 1.136, 6.688], [2.217, 4.49, 10.761], [6.563, 10.309, 2.85], [1.84, 5.463, 2.426], [1.752, 7.866, 3.436], [0.395, 6.195, 7.37], [4.014, 6.313, 3.372], [8.857, 9.386, 6.713], [4.894, 6.78, 6.848], [3.712, 1.221, 2.653], [5.878, 7.936, 9.691], [3.744, 1.998, 5.199], [1.433, 7.015, 10.218], [8.54, 1.111, 3.99], [8.321, 2.454, 6.322], [11.011, 10.756, 11.019], [10.684, 10.707, 5.267], [10.388, 8.408, 0.89], [6.878, 5.228, 2.706], [1.689, 0.689, 4.211], [6.37, 9.35, 5.247], [1.622, 9.552, 9.421], [4.026, 9.029, 2.292], [4.219, 8.409, 5.106], [9.618, 4.404, 7.418], [8.768, 9.492, 4.086], [11.051, 4.918, 9.539], [10.526, 6.716, 2.912], [8.489, 3.765, 4.134], [1.026, 3.517, 7.719], [2.178, 7.699, 6.22], [10.638, 2.223, 4.906], [7.043, 7.732, 3.204], [7.794, 3.15, 8.939], [3.606, 8.356, 10.909], [10.1, 2.004, 8.211], [4.105, 4.76, 1.454], [4.297, 9.441, 7.064], [5.275, 3.668, 10.144], [5.82, 1.076, 1.099], [7.865, 0.348, 7.909], [5.682, 1.96, 8.174], [8.373, 0.159, 1.376], [6.512, 9.773, 0.275], [0.857, 5.858, 4.861], [3.618, 10.986, 0.448], [8.48, 6.667, 1.206], [3.244, 7.688, 8.424], [4.095, 10.671, 4.636], [11.018, 5.779, 0.678], [8.086, 9.279, 9.263], [10.38, 10.407, 8.518], [10.771, 10.538, 2.496], [1.664, 9.389, 1.167], [5.834, 6.996, 0.996], [5.618, 0.108, 6.399], [3.293, 3.93, 3.64], [6.07, 4.652, 7.859], [1.14, 1.055, 9.2], [4.237, 5.824, 10.363], [5.77, 10.553, 9.025], [10.746, 8.064, 5.556]], "P": [[3.335, 5.137, 2.694], [4.948, 9.911, 5.712]], "Si": [[0.458, 0.93, 5.229], [5.527, 5.361, 6.535], [4.193, 1.262, 1.092], [8.993, 2.379, 4.833], [7.061, 6.654, 1.991], [11.099, 4.759, 7.956], [3.244, 9.531, 1.013], [0.094, 9.782, 1.167], [9.822, 9.372, 5.433], [10.076, 6.896, 1.359], [4.36, 3.403, 4.779], [7.021, 4.445, 4.108], [6.166, 3.371, 8.842], [8.889, 2.981, 7.753], [3.879, 4.195, 10.975], [7.13, 9.187, 3.835], [4.971, 7.152, 10.767], [0.585, 1.97, 7.977], [2.383, 8.152, 9.646], [0.925, 6.508, 3.384], [6.222, 0.475, 7.864], [3.287, 0.87, 4.145], [0.762, 6.987, 6.027], [0.965, 5.506, 10.611], [6.57, 9.398, 9.831], [6.817, 10.952, 1.352], [3.693, 7.882, 6.827], [8.828, 10.174, 8.134], [0.487, 10.727, 9.538]]}}, "structure_relaxed_by_dft": {"cubic_cell_side_angstrom": 11.117, "positions_angstrom": {"Al": [[3.487, 8.013, 3.579], [9.179, 11.074, 2.89]], "O": [[6.704, 5.4, 5.386], [3.626, 2.559, 0.368], [5.831, 3.297, 4.142], [4.308, 4.434, 5.993], [1.09, 1.127, 6.684], [2.21, 4.484, 10.754], [6.564, 10.308, 2.849], [1.85, 5.473, 2.409], [1.765, 7.868, 3.436], [0.395, 6.193, 7.363], [4.021, 6.315, 3.362], [8.853, 9.368, 6.715], [4.907, 6.786, 6.847], [3.706, 1.213, 2.645], [5.871, 7.933, 9.677], [3.725, 1.998, 5.195], [1.431, 7.005, 10.215], [8.533, 1.095, 3.997], [8.305, 2.451, 6.322], [11.016, 10.757, 11.021], [10.666, 10.701, 5.273], [10.375, 8.405, 0.888], [6.859, 5.22, 2.701], [1.679, 0.681, 4.203], [6.361, 9.354, 5.246], [1.62, 9.543, 9.417], [4.037, 9.022, 2.284], [4.221, 8.41, 5.105], [9.609, 4.401, 7.409], [8.759, 9.478, 4.085], [11.039, 4.908, 9.53], [10.525, 6.716, 2.911], [8.481, 3.757, 4.129], [1.031, 3.518, 7.704], [2.178, 7.702, 6.224], [10.626, 2.221, 4.912], [7.022, 7.725, 3.208], [7.795, 3.134, 8.945], [3.602, 8.343, 10.903], [10.102, 2.002, 8.2], [4.102, 4.751, 1.455], [4.285, 9.447, 7.056], [5.274, 3.668, 10.141], [5.812, 1.077, 1.096], [7.863, 0.348, 7.896], [5.681, 1.967, 8.159], [8.371, 0.168, 1.372], [6.506, 9.766, 0.279], [0.878, 5.853, 4.855], [3.612, 10.972, 0.434], [8.464, 6.673, 1.217], [3.249, 7.684, 8.423], [4.092, 10.666, 4.631], [10.994, 5.773, 0.674], [8.085, 9.275, 9.265], [10.378, 10.405, 8.513], [10.759, 10.517, 2.507], [1.664, 9.368, 1.165], [5.821, 6.994, 0.992], [5.611, 0.112, 6.391], [3.292, 3.941, 3.64], [6.084, 4.65, 7.854], [1.151, 1.058, 9.199], [4.226, 5.82, 10.355], [5.765, 10.547, 9.016], [10.744, 8.056, 5.545]], "P": [[3.339, 5.141, 2.691], [4.941, 9.912, 5.707]], "Si": [[0.454, 0.925, 5.227], [5.533, 5.364, 6.535], [4.184, 1.255, 1.085], [8.981, 2.372, 4.833], [7.041, 6.65, 1.993], [11.091, 4.757, 7.946], [3.242, 9.52, 1.011], [0.095, 9.774, 1.171], [9.812, 9.359, 5.429], [10.063, 6.893, 1.36], [4.35, 3.4, 4.784], [7.012, 4.436, 4.103], [6.168, 3.371, 8.841], [8.884, 2.976, 7.751], [3.872, 4.19, 10.966], [7.118, 9.18, 3.837], [4.963, 7.149, 10.752], [0.598, 1.969, 7.972], [2.379, 8.141, 9.639], [0.935, 6.51, 3.377], [6.218, 0.478, 7.853], [3.278, 0.865, 4.139], [0.767, 6.984, 6.022], [0.955, 5.496, 10.608], [6.566, 9.394, 9.826], [6.815, 10.949, 1.35], [3.697, 7.881, 6.824], [8.826, 10.166, 8.13], [0.492, 10.724, 9.536]]}}, "run_times": ["melt and quench on the learned potential PET-MAD-S 1.6 (with VASP's single points, to correct its pressure), 6 runs (99 to 100 atoms): 2,520 to 10,606 s each on 4 vCPUs (AMD EPYC, Intel Xeon).", "r²SCAN+rVV10 relaxation in VASP, 6 runs (99 to 100 atoms): 220 to 694 s each on 16 vCPUs (AMD EPYC, Intel Xeon).", "r²SCAN response to a field in VASP, 4 runs (99 to 100 atoms): 697 to 1,661 s each on 16 vCPUs (AMD EPYC, Intel Xeon).", "r²SCAN response to a field in VASP (again, by damped steps, as the Born charges had missed their sum rule), 4 runs (99 to 100 atoms): 1,092 to 3,605 s each on 16 vCPUs (AMD EPYC, Intel Xeon).", "r²SCAN+rVV10 force constants in VASP, 4 runs (99 to 100 atoms): 594 to 1,186 s each on 16 vCPUs (AMD EPYC).", "r²SCAN+rVV10 elastic constants in VASP, 6 runs (99 to 100 atoms): 789 to 1,532 s each on 16 vCPUs (AMD EPYC).", "HSE06 levels in VASP, 4 runs (99 to 100 atoms): 146 to 170 s each on 16 vCPUs (AMD EPYC).", "r²SCAN optical spectrum in VASP, 4 runs (99 to 100 atoms): 535 to 768 s each on 16 vCPUs (AMD EPYC, Intel Xeon)."]}